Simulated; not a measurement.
{"reaction": "Sn(OEt)4 + H2S → Sn(OEt)3(SH) + EtOH", "what": "Exchange of OEt in tetraethoxotin with H2S, in the gas", "ligands": {"OEt": "ethoxo", "SH": "sulfanyl"}, "about": "Each species is calculated as one uncharged molecule in vacuum, in its lowest form found, whatever its form in a real solid, liquid or vapour. Molecules are chosen to fill series, and some have never been made.", "series": ["Exchange of OEt in M(OEt)4 with H2S, in the gas", "Exchange of X in SnX4 with H2S, in the gas", "Exchange of OEt in Sn(OEt)4 with a co-reactant, in the gas"], "method": {"program": "The DFT code, in Gaussian basis sets, with all electrons and scalar relativity (X2C).", "structures": "Shapes, conformers and spins were searched with the learned potential OrbMol-v2. The lowest few of each spin were then relaxed in PBE0-D3(BJ), which also gave the harmonic vibrations. That used x2c-TZVPPall on C and H, and the energies' basis on other atoms.", "energies": "Single points on those structures, each with a search for lower electronic states, in x2c-TZVPPall (quadruple zeta from K on) with added diffuse functions, and with no counterpoise correction. Open shells are unrestricted, and so is a singlet where that lowers it. Each species has the spin that is lowest in ωB97M-V, which is the main method. ωB97M(2) is a double hybrid.", "CCSD(T)": "On restricted Hartree–Fock orbitals, in x2c-TZVPPall, plus MP2's change on going to x2c-QZVPPall with added diffuse functions. Hf to Hg instead have cc-pwCVTZ-PP and cc-pwCVQZ-PP, with core potentials. The valence is correlated, with any shells just under it, and the rest is frozen. It isn't extrapolated to a complete basis.", "thermal_terms": "An ideal gas at 1 bar, of rigid rotors with PBE0-D3(BJ)'s unscaled harmonic vibrations. The entropy of modes under about 100 cm⁻¹ is damped by Grimme's formula. Only one conformer counts, so entropies and free energies of floppy molecules are rough. All the methods share these terms, and the spin–orbit shift.", "charges_and_bond_orders": "Intrinsic charges and spin populations come from the DFT code's own form of intrinsic atomic orbitals, and bond orders are Wiberg–Mayer indices in similar orbitals.", "spin_orbit_coupling": "Its shift is that of self-consistent two-component PBE0, in a triple-zeta basis with spin–orbit core potentials on heavy atoms. A light degenerate radical has its first-order lowering instead, and a free F, Cl or Br atom has its hydride's shift plus that lowering (an atom's from the DFT code's built-in PBE atom)."}, "check_against_measurements": "This reaction counts as unchecked, as the check had too few cases like it. On 30 measured exchange enthalpies (nearly all the mean, per ligand, of replacing all of a centre's halides, methyls or hydrides with HF or water), ωB97M-V is off by a mean of 5 kJ/mol (11%), and passes the marks that were set beforehand.", "check_of_the_search": "Of 139 random reactions that were searched again, with 2.5 times the effort and other random starts, 0 of 263 species and 2 of 32 saddles came out over 4 kJ/mol lower. The largest fall in a barrier was 41 kJ/mol (13%). The reaction enthalpies moved by a mean of 0.1 kJ/mol (0.04%). That leaves out 1 whose repeat hadn't ended.", "products_less_reactants": {"enthalpy_at_298_K_kJ_per_mol": {"ωB97M-V": -33.0, "PBE0-D3(BJ)": -41.6, "r²SCAN-D4": -32.6, "ωB97M(2)": -31.7, "CCSD(T)": -30.5}, "agreement": "The 5 values agree on its sign. They span 11 kJ/mol, or 34% of ωB97M-V's.", "its_parts_kJ_per_mol": {"ωB97M-V electronic energy": -41.5, "spin–orbit shift": -0.1, "PBE0-D3(BJ) zero-point energy": 10.9, "heating to 298 K": -2.4}, "PBE0-D3(BJ)_entropy_at_298_K_J_per_mol_K": 31, "ωB97M-V_Gibbs_energy_at_1_bar_kJ_per_mol": {"298 K": -42, "500 K": -50, "700 K": -59}, "D3(BJ)_dispersion's_part_of_PBE0's_value_kJ_per_mol": 2.8}, "barrier": {"path": "One step, in the reactant's spin, in which one molecule of the co-reactant binds to the centre, and passes a hydrogen to the leaving ligand's donor atom. No other mechanism was searched, and one may be faster. Any complex of the two reactants isn't calculated here. Where a Lewis acid meets a base such as NH3 or H2O, the barrier from their complex can be higher by 100 kJ/mol or more.", "search": "It's the lowest found in 48 tries with the learned potential OrbMol-v2, refined in PBE0-D3(BJ). Only the potential's own saddle, which lies close by, was followed downhill to both sides.", "check_against_measurements": "This kind of step is unchecked, as the check had no such case. A check on 9 measured activation energies (of β-hydride elimination from alkyls of B, Al and Ga, and of the decay of SiH4, Si2H6 and GeH4) missed its marks, as only 5 gave a saddle in PBE0. With ωB97M-V added for such saddles, 9 of the same cases give one, and ωB97M-V is off by a mean of 10 kJ/mol (6.3%), and most on Si2H6, whose saddle lies under its products. Its changes between like molecules are 83% off, and too few are clear for a verdict.", "from_the_separate_reactants_to_the_saddle_without_tunnelling": {"enthalpy_at_298_K_kJ_per_mol": {"ωB97M-V": 3.9, "PBE0-D3(BJ)": -10.9, "r²SCAN-D4": -15.9, "ωB97M(2)": 4.5, "CCSD(T)": 6.1}, "agreement": "The 5 values disagree on its sign. They span 22 kJ/mol.", "its_parts_kJ_per_mol": {"ωB97M-V electronic energy": 6.3, "spin–orbit shift": 0.1, "PBE0-D3(BJ) zero-point energy": 2.7, "heating to 298 K": -5.1}, "PBE0-D3(BJ)_entropy_at_298_K_J_per_mol_K": -167, "ωB97M-V_Gibbs_energy_at_1_bar_kJ_per_mol": {"298 K": 54, "500 K": 87, "700 K": 119}, "D3(BJ)_dispersion's_part_of_PBE0's_value_kJ_per_mol": -17.7}, "saddle_in_PBE0-D3(BJ)": {"imaginary_wavenumber_cm⁻¹": 667, "breaking": [{"bond": "S–H", "length_Å": 1.519, "order": 0.62}, {"bond": "Sn–O", "length_Å": 2.045, "order": 0.54}], "forming": [{"bond": "O–H", "length_Å": 1.356, "order": 0.29}, {"bond": "Sn–S", "length_Å": 2.736, "order": 0.39}], "moving_hydrogen's_intrinsic_charge_e": 0.23, "centre's_intrinsic_charge_e": 1.69, "atoms_Å": "Sn 0.000 0.000 0.000; C -2.351 1.259 -2.357; C -2.827 0.812 -0.997; O -1.991 -0.187 -0.428; H -3.046 1.989 -2.779; H -1.372 1.736 -2.281; H -2.279 0.415 -3.045; H -2.865 1.659 -0.307; H -3.831 0.380 -1.054; C 3.039 1.188 -1.339; C 1.820 0.827 -2.157; O 1.097 -0.257 -1.604; H 3.693 0.324 -1.217; H 2.748 1.546 -0.347; H 3.605 1.986 -1.825; H 2.122 0.506 -3.159; H 1.181 1.709 -2.275; C -0.833 2.625 2.324; C 0.262 2.680 1.282; O -0.068 1.961 0.115; H -1.775 2.992 1.910; H -0.978 1.601 2.674; H -0.575 3.242 3.188; H 1.200 2.318 1.719; H 0.430 3.717 0.972; C 2.717 -1.573 1.450; C 1.381 -1.533 2.155; O 0.613 -0.400 1.818; H 2.585 -1.661 0.368; H 3.287 -0.665 1.654; H 3.303 -2.432 1.786; H 0.827 -2.457 1.948; H 1.525 -1.486 3.239; S -0.723 -2.589 -0.511; H -1.761 -1.496 -0.700; H -1.186 -2.863 0.719"}}, "rates": {"method": "Transition-state theory for this one path, with no tunnelling or recrossing, for a free precursor molecule in 100 Pa of the co-reactant. It's capped where the step or its reverse would outrun the collisions of hard spheres 5 Å across. Where the two bind by over about 90 kJ/mol, most of the precursor can be held as their complex, and reacts more slowly than this. It's the forward rate alone, in the high-pressure limit, so a small molecule at a reactor's pressure can be far slower, and a surface far faster. The rates aren't checked against measurements, and an error of 10 kJ/mol changes one 8-fold at 300 °C. The methods share their entropies, whose error can be tenfold too, and isn't in the spread.", "200 °C": {"log10_of_the_rate_per_s": {"ωB97M-V": 0.9, "PBE0-D3(BJ)": 2.5, "r²SCAN-D4": 3.1, "ωB97M(2)": 0.8, "CCSD(T)": 0.7}, "spread_across_methods_in_powers_of_ten": 2.4, "in_ωB97M-V": {"set_by": "the saddle", "ΔH_kJ_per_mol": 5, "log10_of_the_prefactor_of_exp(−ΔH/RT)_per_s": 1.4}}, "300 °C": {"log10_of_the_rate_per_s": {"ωB97M-V": 1.1, "PBE0-D3(BJ)": 2.5, "r²SCAN-D4": 2.9, "ωB97M(2)": 1.0, "CCSD(T)": 0.9}, "spread_across_methods_in_powers_of_ten": 2.0, "in_ωB97M-V": {"set_by": "the saddle", "ΔH_kJ_per_mol": 5, "log10_of_the_prefactor_of_exp(−ΔH/RT)_per_s": 1.6}}, "400 °C": {"log10_of_the_rate_per_s": {"ωB97M-V": 1.3, "PBE0-D3(BJ)": 2.4, "r²SCAN-D4": 2.8, "ωB97M(2)": 1.2, "CCSD(T)": 1.1}, "spread_across_methods_in_powers_of_ten": 1.7, "in_ωB97M-V": {"set_by": "the saddle", "ΔH_kJ_per_mol": 6, "log10_of_the_prefactor_of_exp(−ΔH/RT)_per_s": 1.8}}}, "species": [{"species": "Sn(OEt)4", "name": "tetraethoxotin", "formula": "C8H20O4Sn", "spin": "singlet", "starts_relaxed": {"by the learned potential": 64, "by DFT, until clearly higher": 2}, "in_PBE0-D3(BJ)": {"bonds_to_the_centre": [{"ligand": "OEt", "count": 4, "distances_Å": {"Sn–O": 1.949}, "bond_order": 0.73, "relaxed_force_constant_N_per_m": 326, "ligand's_intrinsic_charge_e": -0.45}], "angles_degrees": {"O–Sn–O": [105, 118]}, "centre's_charge_e": {"intrinsic": 1.8, "Bader": 2.44}, "dipole_moment_D": 0.01, "highest_filled_level_eV": -7.68, "orbital_gap_eV": 6.63, "zero_point_energy_kJ_per_mol": 736.0, "entropy_at_298_K_J_per_mol_K": 598, "strongest_harmonic_infrared_bands_[cm⁻¹,km/mol]": [[579, 154], [1099, 343], [1128, 522], [3021, 220], [3109, 184]], "atoms_Å": "Sn 0.000 0.000 0.000; C -3.159 0.244 -1.198; C -2.595 -1.103 -0.807; O -1.646 -1.017 0.240; H -3.925 0.132 -1.968; H -3.603 0.742 -0.335; H -2.379 0.896 -1.606; H -3.395 -1.751 -0.437; H -2.156 -1.593 -1.684; C 2.800 0.587 -1.815; C 1.446 0.576 -2.487; O 0.526 -0.294 -1.854; H 3.216 -0.421 -1.768; H 2.732 0.977 -0.795; H 3.497 1.225 -2.363; H 1.540 0.217 -3.516; H 1.043 1.595 -2.531; C -1.238 2.099 2.354; C -0.059 2.516 1.505; O -0.080 1.936 0.214; H -2.178 2.340 1.855; H -1.222 1.022 2.552; H -1.217 2.609 3.320; H 0.877 2.273 2.021; H -0.074 3.599 1.349; C 1.583 -2.921 0.662; C 1.203 -1.989 1.789; O 1.203 -0.627 1.400; H 0.847 -2.884 -0.148; H 2.557 -2.652 0.250; H 1.628 -3.954 1.015; H 0.225 -2.273 2.195; H 1.929 -2.069 2.603"}}, {"species": "H2S", "name": "hydrogen sulfide", "formula": "H2S", "smiles": "S", "spin": "singlet"}, {"species": "Sn(OEt)3(SH)", "name": "triethoxo(sulfanyl)tin", "formula": "C6H16O3SSn", "spin": "singlet", "starts_relaxed": {"by the learned potential": 76, "by DFT, until clearly higher": 3}, "in_PBE0-D3(BJ)": {"bonds_to_the_centre": [{"ligand": "OEt", "count": 2, "distances_Å": {"Sn–O": 1.948}, "bond_order": 0.73, "relaxed_force_constant_N_per_m": 328, "ligand's_intrinsic_charge_e": -0.44}, {"ligand": "OEt", "count": 1, "distances_Å": {"Sn–O": 1.958}, "bond_order": 0.7, "relaxed_force_constant_N_per_m": 313, "ligand's_intrinsic_charge_e": -0.46}, {"ligand": "SH", "count": 1, "distances_Å": {"Sn–S": 2.381}, "bond_order": 0.91, "relaxed_force_constant_N_per_m": 200, "ligand's_intrinsic_charge_e": -0.24}], "angles_degrees": {"O–Sn–O": [103, 105, 116], "O–Sn–S": [104, 111, 119]}, "centre's_charge_e": {"intrinsic": 1.59, "Bader": 2.24}, "dipole_moment_D": 0.89, "highest_filled_level_eV": -7.73, "orbital_gap_eV": 6.37, "zero_point_energy_kJ_per_mol": 576.4, "entropy_at_298_K_J_per_mol_K": 564, "strongest_harmonic_infrared_bands_[cm⁻¹,km/mol]": [[571, 138], [1098, 244], [1127, 319], [3024, 106], [3110, 136]], "atoms_Å": "Sn 0.000 0.000 0.000; C -3.339 0.044 0.356; C -2.720 0.731 -0.840; O -1.495 0.147 -1.241; H -2.716 0.176 1.247; H -3.460 -1.025 0.169; H -4.318 0.470 0.583; H -2.585 1.798 -0.628; H -3.387 0.651 -1.704; C 2.067 1.896 2.023; C 0.579 1.786 2.269; O -0.163 1.627 1.076; H 2.600 2.068 2.961; H 2.464 0.977 1.580; H 2.284 2.720 1.342; H 0.377 0.962 2.965; H 0.207 2.701 2.739; C 1.661 2.120 -2.116; C 1.651 0.625 -2.341; O 1.584 -0.112 -1.132; H 0.731 2.457 -1.648; H 2.491 2.408 -1.469; H 1.761 2.649 -3.067; H 0.822 0.351 -3.004; H 2.578 0.313 -2.831; S 0.152 -1.917 1.405; H 1.207 -2.354 0.695"}}, {"species": "EtOH", "name": "ethanol", "formula": "C2H6O", "smiles": "CCO", "spin": "singlet"}], "run_times": ["search over shapes, conformers and spins, with the learned potential OrbMol-v2, 4 runs (3 to 33 atoms): 17 to 1,170 s each on 4 vCPUs (AMD EPYC).", "PBE0-D3(BJ) relaxations and vibrations, in the DFT code, 2 runs (27 to 33 atoms): 442 to 445 s each on 16 vCPUs (AMD EPYC).", "single points in four functionals, with PBE0's charges and bond orders, in the DFT code, 3 runs (27 to 36 atoms): 160 to 251 s each on 16 vCPUs (AMD EPYC).", "PBE0-D3(BJ) relaxations and vibrations, in the DFT code, 2 runs (3 to 9 atoms): 8 to 13 s each on 4 vCPUs (AMD EPYC).", "single points in four functionals, with PBE0's charges and bond orders, in the DFT code, 2 runs (3 to 9 atoms): 10 to 28 s each on 4 vCPUs (AMD EPYC).", "PBE0 single points without and with spin–orbit coupling, in the DFT code, 2 runs (33 to 36 atoms): 32 to 33 s each on 16 vCPUs (AMD EPYC).", "CCSD(T) in a triple-zeta basis, and MP2 in a quadruple-zeta one, in the DFT code, 2 runs (27 to 33 atoms): 42 to 60 s each on one H200.", "PBE0 single points without and with spin–orbit coupling, in the DFT code, 2 runs (3 to 9 atoms): 3 to 4 s each on 4 vCPUs (AMD EPYC).", "CCSD(T) in a triple-zeta basis, and MP2 in a quadruple-zeta one, in the DFT code (3 atoms): 7 s on 4 vCPUs (AMD EPYC).", "PBE0 single points without and with spin–orbit coupling, in the DFT code (27 atoms): 41 s on 8 vCPUs (AMD EPYC).", "CCSD(T) in a triple-zeta basis, and MP2 in a quadruple-zeta one, in the DFT code (9 atoms): 7 s on 8 vCPUs (AMD EPYC).", "search for the saddle point, with the learned potential OrbMol-v2 (36 atoms): 2,144 s on 4 vCPUs (AMD EPYC).", "PBE0-D3(BJ) saddle search and vibrations, in the DFT code (36 atoms): 588 s on 16 vCPUs (AMD EPYC).", "CCSD(T) in a triple-zeta basis, and MP2 in a quadruple-zeta one, in the DFT code (36 atoms): 115 s on one H100."]}